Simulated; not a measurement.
{"material": "amorphous Ti₀.₉Ta₀.₁O₂.₀₅ on 4H-SiC", "family": "amorphous insulators on GaN and silicon carbide", "design": {"channel": "4H-SiC", "host": "Ti", "guest": "Ta", "share": 0.1, "nitrogen": 0}, "what": "one periodic stack of amorphous Ti₀.₉Ta₀.₁O₂.₀₅ and 4H-SiC(0001), with two interfaces", "formula": "Ta4Ti31C120H24O84Si120", "method": "Quenched from the melt with the learned potential PET-MAD, and partly relaxed in r²SCAN with the channel's inner planes held. The barriers use this stack's line-up, HSE06 edges for the channel, and dielectric-dependent PBE0 edges for the vibrating glass. The channel is two mirrored halves, whose backs are capped with hydrogen and face each other across a gap.", "check_against_measurements": {"summary": "Barriers for holes were compared with 18 photoemission values from three groups, mostly of simple oxides on GaN. A change of insulator within one group's values was 0.63 eV off, against 1.03 eV for predicting no change, but among the metal oxides alone it was hardly better than predicting no change. Barriers for electrons failed the same check (1.6 eV off, no better than no change), and oxynitrides, the interface's own dipole and the other properties are unchecked.", "properties": {"barrier for holes": {"bar": "missed, with an error in a change of 0.63 eV, where 0.5 was allowed and predicting no change gives 1.03", "least_change_taken_as_resolved": "0.65 eV"}}, "failed": {"barrier for electrons": "an error in a change of 1.63 eV, against a bar of 0.50 and 1.60 for predicting no change"}}, "known_limit": "Against 12 measured cases on GaN and SiC, ten of this method's conduction edges were within about 0.8 eV, as often high as low. MgO's was about 3 eV too low, and that of an oxide of Al and Ti 1.5 eV too high. So a change in the barrier for electrons between insulators was no better than predicting none.", "caveats": ["By our own rule, a cell is partly crystallised if its cations' strongest Bragg peak is over half a perfect crystal's. Glassy ones have 0.15 to 0.4 of it, and some lie between.", "The hybrid's gaps of these glasses can miss those of real films by about 2 eV either way. Silica's is 9.9 eV against a measured 8.9 (Afanas'ev and Stesmans, 2000), and MgO's barriers on GaN are 2.3 eV for holes and 0.1 for electrons, against a measured 1.2 and 2.8 (Supardan and colleagues, 2019)."], "quench_ps": 13.8, "partly_crystallised": false, "strongest_bragg_peak_of_the_cations": 0.266, "barriers_ev": {"electrons": -0.378, "holes": 1.895}, "r2scan_gap_at_one_k_point_ev": 0.745, "largest_force_left_ev_angstrom": 0.036, "structure_from_learned_potential": {"lattice_angstrom": [[9.228, 5.328, 0.0], [-9.228, 5.328, 0.0], [0.0, 0.0, 46.835]], "sites_fractional": [["Si", 0.0002, 0.5032, 0.5852], ["Si", 0.1632, 0.835, 0.5855], ["Si", 0.995, 0.9979, 0.5858], ["Si", 0.1682, 0.3386, 0.5846], ["Si", 0.3305, 0.6661, 0.585], ["Si", 0.332, 0.1713, 0.5896], ["Si", 0.4976, 0.5062, 0.585], ["Si", 0.666, 0.8366, 0.5852], ["Si", 0.5009, 0.0057, 0.5858], ["Si", 0.6685, 0.3355, 0.5853], ["Si", 0.8318, 0.6656, 0.5855], ["Si", 0.831, 0.1644, 0.586], ["C", 0.1661, 0.6697, 0.5716], ["C", 0.3315, 0.004, 0.5736], ["C", 0.1651, 0.1669, 0.5735], ["C", 0.3325, 0.503, 0.5701], ["C", 0.4977, 0.8353, 0.5725], ["C", 0.4989, 0.3356, 0.5736], ["C", 0.6671, 0.6695, 0.5721], ["C", 0.8328, 0.0015, 0.5713], ["C", 0.6678, 0.1692, 0.5715], ["C", 0.833, 0.5011, 0.5714], ["C", 0.9975, 0.8338, 0.5717], ["C", 0.9977, 0.3339, 0.5726], ["Si", 0.1666, 0.6673, 0.5315], ["Si", 0.3329, 0.0012, 0.5324], ["Si", 0.1667, 0.1663, 0.5324], ["Si", 0.3333, 0.5007, 0.5309], ["Si", 0.4994, 0.8337, 0.5319], ["Si", 0.4992, 0.3331, 0.5324], ["Si", 0.6669, 0.6672, 0.5317], ["Si", 0.8335, 0.0004, 0.5314], ["Si", 0.6672, 0.1671, 0.5315], ["Si", 0.8332, 0.5001, 0.5314], ["Si", 0.9994, 0.8333, 0.5316], ["Si", 0.9992, 0.3332, 0.5319], ["C", 0.1667, 0.5, 0.518], ["C", 0.3333, 0.8333, 0.518], ["C", 0.1667, 1.0, 0.518], ["C", 0.3333, 0.3333, 0.518], ["C", 0.5, 0.6667, 0.518], ["C", 0.5, 0.1667, 0.518], ["C", 0.6667, 0.5, 0.518], ["C", 0.8333, 0.8333, 0.518], ["C", 0.6667, 1.0, 0.518], ["C", 0.8333, 0.3333, 0.518], ["C", 0.0, 0.6667, 0.518], ["C", 0.0, 0.1667, 0.518], ["Si", 0.1667, 0.5, 0.4776], ["Si", 0.3333, 0.8333, 0.4776], ["Si", 0.1667, 1.0, 0.4776], ["Si", 0.3333, 0.3333, 0.4776], ["Si", 0.5, 0.6667, 0.4776], ["Si", 0.5, 0.1667, 0.4776], ["Si", 0.6667, 0.5, 0.4776], ["Si", 0.8333, 0.8333, 0.4776], ["Si", 0.6667, 1.0, 0.4776], ["Si", 0.8333, 0.3333, 0.4776], ["Si", 0.0, 0.6667, 0.4776], ["Si", 0.0, 0.1667, 0.4776], ["C", 0.1667, 0.6667, 0.4641], ["C", 0.3333, 0.0, 0.4641], ["C", 0.1667, 0.1667, 0.4641], ["C", 0.3333, 0.5, 0.4641], ["C", 0.5, 0.8333, 0.4641], ["C", 0.5, 0.3333, 0.4641], ["C", 0.6667, 0.6667, 0.4641], ["C", 0.8333, 0.0, 0.4641], ["C", 0.6667, 0.1667, 0.4641], ["C", 0.8333, 0.5, 0.4641], ["C", 0.0, 0.8333, 0.4641], ["C", 0.0, 0.3333, 0.4641], ["Si", 0.1667, 0.6667, 0.4238], ["Si", 0.3333, 0.0, 0.4238], ["Si", 0.1667, 0.1667, 0.4238], ["Si", 0.3333, 0.5, 0.4238], ["Si", 0.5, 0.8333, 0.4238], ["Si", 0.5, 0.3333, 0.4238], ["Si", 0.6667, 0.6667, 0.4238], ["Si", 0.8333, 0.0, 0.4238], ["Si", 0.6667, 0.1667, 0.4238], ["Si", 0.8333, 0.5, 0.4238], ["Si", 0.0, 0.8333, 0.4238], ["Si", 0.0, 0.3333, 0.4238], ["C", 1.0, 0.5, 0.4105], ["C", 0.1667, 0.8333, 0.4105], ["C", 0.0, 0.0, 0.4105], ["C", 0.1667, 0.3333, 0.4105], ["C", 0.3333, 0.6667, 0.4105], ["C", 0.3333, 0.1667, 0.4105], ["C", 0.5, 0.5, 0.4105], ["C", 0.6667, 0.8333, 0.4105], ["C", 0.5, 1.0, 0.4105], ["C", 0.6667, 0.3333, 0.4105], ["C", 0.8333, 0.6667, 0.4105], ["C", 0.8333, 0.1667, 0.4105], ["Si", 1.0, 0.5, 0.3701], ["Si", 0.1667, 0.8333, 0.3701], ["Si", 0.0, 0.0, 0.3701], ["Si", 0.1667, 0.3333, 0.3701], ["Si", 0.3333, 0.6667, 0.3701], ["Si", 0.3333, 0.1667, 0.3701], ["Si", 0.5, 0.5, 0.3701], ["Si", 0.6667, 0.8333, 0.3701], ["Si", 0.5, 1.0, 0.3701], ["Si", 0.6667, 0.3333, 0.3701], ["Si", 0.8333, 0.6667, 0.3701], ["Si", 0.8333, 0.1667, 0.3701], ["C", 0.1667, 0.6667, 0.3566], ["C", 0.3333, 0.0, 0.3566], ["C", 0.1667, 0.1667, 0.3566], ["C", 0.3333, 0.5, 0.3566], ["C", 0.5, 0.8333, 0.3566], ["C", 0.5, 0.3333, 0.3566], ["C", 0.6667, 0.6667, 0.3566], ["C", 0.8333, 0.0, 0.3566], ["C", 0.6667, 0.1667, 0.3566], ["C", 0.8333, 0.5, 0.3566], ["C", 0.0, 0.8333, 0.3566], ["C", 0.0, 0.3333, 0.3566], ["H", 0.1667, 0.6667, 0.3338], ["H", 0.3333, 0.0, 0.3338], ["H", 0.1667, 0.1667, 0.3338], ["H", 0.3333, 0.5, 0.3338], ["H", 0.5, 0.8333, 0.3338], ["H", 0.5, 0.3333, 0.3338], ["H", 0.6667, 0.6667, 0.3338], ["H", 0.8333, 0.0, 0.3338], ["H", 0.6667, 0.1667, 0.3338], ["H", 0.8333, 0.5, 0.3338], ["H", 0.0, 0.8333, 0.3338], ["H", 0.0, 0.3333, 0.3338], ["Si", 0.0039, 0.5057, 0.9992], ["Si", 0.1671, 0.8315, 0.9995], ["Si", 0.9925, 0.9951, 0.9986], ["Si", 0.1579, 0.3285, 0.9979], ["Si", 0.3313, 0.6698, 0.0006], ["Si", 0.3356, 0.1682, 0.0008], ["Si", 0.498, 0.5018, 0.0008], ["Si", 0.6643, 0.8394, 0.0021], ["Si", 0.4985, 0.0022, 0.0009], ["Si", 0.6667, 0.3371, 0.0008], ["Si", 0.8312, 0.6713, 0.9997], ["Si", 0.8299, 0.1697, 0.0018], ["C", 0.1657, 0.6675, 0.0146], ["C", 0.3318, 0.9999, 0.0136], ["C", 0.1634, 0.1644, 0.0115], ["C", 0.3278, 0.4976, 0.0119], ["C", 0.4975, 0.8359, 0.0144], ["C", 0.4998, 0.3363, 0.0144], ["C", 0.6649, 0.6704, 0.0138], ["C", 0.8333, 0.0038, 0.0143], ["C", 0.664, 0.1691, 0.0141], ["C", 0.8349, 0.5048, 0.0125], ["C", 0.9996, 0.8339, 0.0126], ["C", 0.9982, 0.336, 0.0132], ["Si", 0.1662, 0.6667, 0.054], ["Si", 0.3329, 0.9996, 0.0538], ["Si", 0.1657, 0.1662, 0.0529], ["Si", 0.3316, 0.4989, 0.0531], ["Si", 0.4992, 0.8338, 0.0542], ["Si", 0.5, 0.3338, 0.0541], ["Si", 0.6666, 0.6672, 0.0539], ["Si", 0.8339, 0.0008, 0.0541], ["Si", 0.666, 0.1671, 0.0542], ["Si", 0.8342, 0.5013, 0.0534], ["Si", 1.0, 0.8334, 0.0533], ["Si", 0.0003, 0.3343, 0.0536], ["C", 0.1667, 0.5, 0.0671], ["C", 0.3333, 0.8333, 0.0671], ["C", 0.1667, 1.0, 0.0671], ["C", 0.3333, 0.3333, 0.0671], ["C", 0.5, 0.6667, 0.0671], ["C", 0.5, 0.1667, 0.0671], ["C", 0.6667, 0.5, 0.0671], ["C", 0.8333, 0.8333, 0.0671], ["C", 0.6667, 1.0, 0.0671], ["C", 0.8333, 0.3333, 0.0671], ["C", 0.0, 0.6667, 0.0671], ["C", 0.0, 0.1667, 0.0671], ["Si", 0.1667, 0.5, 0.1075], ["Si", 0.3333, 0.8333, 0.1075], ["Si", 0.1667, 1.0, 0.1075], ["Si", 0.3333, 0.3333, 0.1075], ["Si", 0.5, 0.6667, 0.1075], ["Si", 0.5, 0.1667, 0.1075], ["Si", 0.6667, 0.5, 0.1075], ["Si", 0.8333, 0.8333, 0.1075], ["Si", 0.6667, 1.0, 0.1075], ["Si", 0.8333, 0.3333, 0.1075], ["Si", 0.0, 0.6667, 0.1075], ["Si", 0.0, 0.1667, 0.1075], ["C", 0.1667, 0.6667, 0.121], ["C", 0.3333, 0.0, 0.121], ["C", 0.1667, 0.1667, 0.121], ["C", 0.3333, 0.5, 0.121], ["C", 0.5, 0.8333, 0.121], ["C", 0.5, 0.3333, 0.121], ["C", 0.6667, 0.6667, 0.121], ["C", 0.8333, 0.0, 0.121], ["C", 0.6667, 0.1667, 0.121], ["C", 0.8333, 0.5, 0.121], ["C", 0.0, 0.8333, 0.121], ["C", 0.0, 0.3333, 0.121], ["Si", 0.1667, 0.6667, 0.1613], ["Si", 0.3333, 0.0, 0.1613], ["Si", 0.1667, 0.1667, 0.1613], ["Si", 0.3333, 0.5, 0.1613], ["Si", 0.5, 0.8333, 0.1613], ["Si", 0.5, 0.3333, 0.1613], ["Si", 0.6667, 0.6667, 0.1613], ["Si", 0.8333, 0.0, 0.1613], ["Si", 0.6667, 0.1667, 0.1613], ["Si", 0.8333, 0.5, 0.1613], ["Si", 0.0, 0.8333, 0.1613], ["Si", 0.0, 0.3333, 0.1613], ["C", 1.0, 0.5, 0.1746], ["C", 0.1667, 0.8333, 0.1746], ["C", 0.0, 0.0, 0.1746], ["C", 0.1667, 0.3333, 0.1746], ["C", 0.3333, 0.6667, 0.1746], ["C", 0.3333, 0.1667, 0.1746], ["C", 0.5, 0.5, 0.1746], ["C", 0.6667, 0.8333, 0.1746], ["C", 0.5, 1.0, 0.1746], ["C", 0.6667, 0.3333, 0.1746], ["C", 0.8333, 0.6667, 0.1746], ["C", 0.8333, 0.1667, 0.1746], ["Si", 1.0, 0.5, 0.215], ["Si", 0.1667, 0.8333, 0.215], ["Si", 0.0, 0.0, 0.215], ["Si", 0.1667, 0.3333, 0.215], ["Si", 0.3333, 0.6667, 0.215], ["Si", 0.3333, 0.1667, 0.215], ["Si", 0.5, 0.5, 0.215], ["Si", 0.6667, 0.8333, 0.215], ["Si", 0.5, 1.0, 0.215], ["Si", 0.6667, 0.3333, 0.215], ["Si", 0.8333, 0.6667, 0.215], ["Si", 0.8333, 0.1667, 0.215], ["C", 0.1667, 0.6667, 0.2285], ["C", 0.3333, 0.0, 0.2285], ["C", 0.1667, 0.1667, 0.2285], ["C", 0.3333, 0.5, 0.2285], ["C", 0.5, 0.8333, 0.2285], ["C", 0.5, 0.3333, 0.2285], ["C", 0.6667, 0.6667, 0.2285], ["C", 0.8333, 0.0, 0.2285], ["C", 0.6667, 0.1667, 0.2285], ["C", 0.8333, 0.5, 0.2285], ["C", 0.0, 0.8333, 0.2285], ["C", 0.0, 0.3333, 0.2285], ["H", 0.1667, 0.6667, 0.2514], ["H", 0.3333, 0.0, 0.2514], ["H", 0.1667, 0.1667, 0.2514], ["H", 0.3333, 0.5, 0.2514], ["H", 0.5, 0.8333, 0.2514], ["H", 0.5, 0.3333, 0.2514], ["H", 0.6667, 0.6667, 0.2514], ["H", 0.8333, 0.0, 0.2514], ["H", 0.6667, 0.1667, 0.2514], ["H", 0.8333, 0.5, 0.2514], ["H", 0.0, 0.8333, 0.2514], ["H", 0.0, 0.3333, 0.2514], ["O", 0.5203, 0.1889, 0.6682], ["Ti", 0.7988, 0.9841, 0.6463], ["O", 0.8288, 0.028, 0.9245], ["O", 0.5329, 0.3341, 0.9202], ["O", 0.9398, 0.1173, 0.6758], ["O", 0.111, 0.249, 0.72], ["O", 0.1266, 0.7411, 0.9098], ["O", 0.2922, 0.1599, 0.6987], ["O", 0.4793, 0.675, 0.6706], ["O", 0.1952, 0.9656, 0.8604], ["O", 0.511, 0.5055, 0.9659], ["O", 0.5562, 0.1452, 0.8628], ["O", 0.7987, 0.8137, 0.6631], ["Ti", 0.1786, 0.6671, 0.9426], ["O", 0.3017, 0.0437, 0.9161], ["Ti", 0.816, 0.5467, 0.8399], ["O", 0.2274, 0.167, 0.7682], ["O", 0.6755, 0.6825, 0.7138], ["Ti", 0.3491, 0.3394, 0.7898], ["O", 0.3882, 0.9888, 0.7577], ["O", 0.6058, 0.9168, 0.7219], ["Ti", 0.4335, 0.7122, 0.8983], ["O", 0.7059, 0.7876, 0.8276], ["O", 0.6872, 0.3392, 0.6204], ["Ti", 0.8395, 0.4824, 0.6473], ["Ti", 0.1692, 0.8094, 0.8267], ["Ti", 0.17, 0.6713, 0.6464], ["O", 0.3605, 0.1706, 0.9665], ["O", 0.8368, 0.656, 0.6205], ["O", 0.6176, 0.7901, 0.918], ["O", 0.0752, 0.9446, 0.6731], ["Ti", 0.5548, 0.978, 0.8429], ["Ti", 0.5345, 0.643, 0.8412], ["O", 0.1172, 0.9332, 0.731], ["Ta", 0.925, 0.4332, 0.7441], ["O", 0.7489, 0.0788, 0.8654], ["O", 0.1772, 0.5208, 0.666], ["Ti", 0.0562, 0.3047, 0.6865], ["O", 0.821, 0.1435, 0.6212], ["Ti", 0.3777, 0.2367, 0.6643], ["O", 0.1917, 0.373, 0.7825], ["Ti", 0.2366, 0.5721, 0.7899], ["O", 0.8199, 0.1732, 0.9665], ["Ti", 0.4582, 0.1507, 0.9369], ["O", 0.9467, 0.0607, 0.7917], ["O", 0.6454, 0.5419, 0.8534], ["O", 0.1358, 0.873, 0.7945], ["Ti", 0.5398, 0.4509, 0.8863], ["O", 0.2648, 0.5984, 0.9143], ["Ti", 0.0385, 0.1889, 0.76], ["O", 0.328, 0.8286, 0.6626], ["Ti", 0.1388, 0.9017, 0.8981], ["O", 0.6736, 0.8519, 0.6196], ["O", 0.9593, 0.9698, 0.9642], ["Ti", 0.645, 0.1632, 0.6469], ["O", 0.3784, 0.9539, 0.8308], ["O", 0.4728, 0.4388, 0.6682], ["O", 0.4042, 0.5307, 0.8161], ["O", 0.508, 0.4331, 0.7692], ["Ta", 0.6203, 0.961, 0.9363], ["O", 0.3291, 0.6831, 0.9663], ["O", 0.3378, 0.7704, 0.715], ["O", 0.1877, 0.3621, 0.6186], ["Ti", 0.4382, 0.8576, 0.7452], ["Ti", 0.7005, 0.4703, 0.7664], ["O", 0.389, 0.7198, 0.7731], ["Ti", 0.985, 0.8252, 0.6446], ["O", 0.0891, 0.5493, 0.7672], ["O", 0.9744, 0.9742, 0.621], ["O", 0.983, 0.4078, 0.7091], ["O", 0.0051, 0.5171, 0.6201], ["O", 0.5179, 0.0347, 0.6198], ["Ti", 0.0993, 0.0547, 0.7049], ["O", 0.8628, 0.5793, 0.7457], ["O", 0.1196, 0.3014, 0.9632], ["Ti", 0.9571, 0.215, 0.9391], ["O", 0.4027, 0.2772, 0.8728], ["Ti", 0.6501, 0.4946, 0.9456], ["O", 0.0092, 0.6654, 0.6627], ["O", 0.1727, 0.8164, 0.9651], ["O", 0.3137, 0.6511, 0.6201], ["O", 0.5109, 0.0138, 0.9654], ["O", 0.6947, 0.8179, 0.7679], ["Ta", 0.7526, 0.2289, 0.8841], ["O", 0.6627, 0.8603, 0.9676], ["O", 0.6462, 0.9954, 0.666], ["O", 0.4838, 0.5243, 0.619], ["Ti", 0.764, 0.9275, 0.7996], ["O", 0.0272, 0.5203, 0.9641], ["Ti", 0.4684, 0.8311, 0.683], ["O", 0.7179, 0.3193, 0.7573], ["O", 0.924, 0.2625, 0.7605], ["O", 0.7411, 0.5275, 0.6739], ["O", 0.7724, 0.5042, 0.8037], ["O", 0.9599, 0.877, 0.9103], ["Ti", 0.739, 0.8586, 0.7309], ["O", 0.1445, 0.826, 0.6207], ["O", 0.8071, 0.4041, 0.8647], ["O", 0.3745, 0.2271, 0.8175], ["Ti", 0.8242, 0.8385, 0.9349], ["O", 0.9238, 0.0051, 0.7332], ["O", 0.2166, 0.3106, 0.668], ["Ti", 0.3766, 0.1315, 0.8484], ["O", 0.3324, 0.1838, 0.6247], ["O", 0.4835, 0.7865, 0.8586], ["Ta", 0.3296, 0.4891, 0.6467], ["O", 0.1959, 0.6553, 0.8207], ["O", 0.9858, 0.7062, 0.8452], ["Ti", 0.2207, 0.9911, 0.7626], ["O", 0.6683, 0.3472, 0.966], ["O", 0.8111, 0.6729, 0.9642], ["O", 0.4468, 0.8797, 0.9151], ["O", 0.639, 0.1466, 0.9191], ["O", 0.8208, 0.3221, 0.663], ["O", 0.6964, 0.5993, 0.9133], ["Ti", 0.6505, 0.6286, 0.6766], ["O", 0.6465, 0.0027, 0.8101], ["O", 0.4514, 0.5556, 0.8808], ["O", 0.9238, 0.3033, 0.9096]]}, "structure_after_r2scan": {"lattice_angstrom": [[9.228, 5.328, 0.0], [-9.228, 5.328, 0.0], [0.0, 0.0, 46.835]], "sites_fractional": [["Si", 0.0016, 0.5011, 0.5847], ["Si", 0.1648, 0.8334, 0.5852], ["Si", 0.9958, 0.9953, 0.5857], ["Si", 0.1687, 0.3359, 0.5844], ["Si", 0.3313, 0.6642, 0.5847], ["Si", 0.334, 0.1686, 0.5886], ["Si", 0.4982, 0.5035, 0.5843], ["Si", 0.6663, 0.8332, 0.5842], ["Si", 0.5017, 0.0036, 0.585], ["Si", 0.6706, 0.3337, 0.5846], ["Si", 0.8332, 0.6643, 0.5848], ["Si", 0.8313, 0.1614, 0.5853], ["C", 0.1672, 0.6682, 0.5716], ["C", 0.3323, 0.0017, 0.5731], ["C", 0.1658, 0.1648, 0.5735], ["C", 0.3327, 0.5008, 0.5701], ["C", 0.4983, 0.8332, 0.5723], ["C", 0.5006, 0.334, 0.5734], ["C", 0.6676, 0.6666, 0.5716], ["C", 0.8338, 0.9989, 0.571], ["C", 0.6685, 0.1672, 0.571], ["C", 0.8346, 0.4999, 0.5712], ["C", 0.9991, 0.8324, 0.5715], ["C", 0.9986, 0.3317, 0.5725], ["Si", 0.1668, 0.6671, 0.5314], ["Si", 0.3329, 0.0006, 0.5321], ["Si", 0.1666, 0.1658, 0.5322], ["Si", 0.3332, 0.5003, 0.5308], ["Si", 0.4994, 0.8331, 0.5316], ["Si", 0.4996, 0.3329, 0.5322], ["Si", 0.667, 0.6666, 0.5314], ["Si", 0.8337, 1.0, 0.5312], ["Si", 0.6673, 0.1668, 0.5312], ["Si", 0.8335, 0.4999, 0.5312], ["Si", 0.9997, 0.8332, 0.5314], ["Si", 0.9993, 0.3327, 0.5317], ["C", 0.1667, 0.5, 0.518], ["C", 0.3333, 0.8333, 0.518], ["C", 0.1667, 1.0, 0.518], ["C", 0.3333, 0.3333, 0.518], ["C", 0.5, 0.6667, 0.518], ["C", 0.5, 0.1667, 0.518], ["C", 0.6667, 0.5, 0.518], ["C", 0.8333, 0.8333, 0.518], ["C", 0.6667, 1.0, 0.518], ["C", 0.8333, 0.3333, 0.518], ["C", 0.0, 0.6667, 0.518], ["C", 0.0, 0.1667, 0.518], ["Si", 0.1667, 0.5, 0.4776], ["Si", 0.3333, 0.8333, 0.4776], ["Si", 0.1667, 1.0, 0.4776], ["Si", 0.3333, 0.3333, 0.4776], ["Si", 0.5, 0.6667, 0.4776], ["Si", 0.5, 0.1667, 0.4776], ["Si", 0.6667, 0.5, 0.4776], ["Si", 0.8333, 0.8333, 0.4776], ["Si", 0.6667, 1.0, 0.4776], ["Si", 0.8333, 0.3333, 0.4776], ["Si", 0.0, 0.6667, 0.4776], ["Si", 0.0, 0.1667, 0.4776], ["C", 0.1667, 0.6667, 0.4641], ["C", 0.3333, 0.0, 0.4641], ["C", 0.1667, 0.1667, 0.4641], ["C", 0.3333, 0.5, 0.4641], ["C", 0.5, 0.8333, 0.4641], ["C", 0.5, 0.3333, 0.4641], ["C", 0.6667, 0.6667, 0.4641], ["C", 0.8333, 0.0, 0.4641], ["C", 0.6667, 0.1667, 0.4641], ["C", 0.8333, 0.5, 0.4641], ["C", 0.0, 0.8333, 0.4641], ["C", 0.0, 0.3333, 0.4641], ["Si", 0.1667, 0.6667, 0.4238], ["Si", 0.3333, 0.0, 0.4238], ["Si", 0.1667, 0.1667, 0.4238], ["Si", 0.3333, 0.5, 0.4238], ["Si", 0.5, 0.8333, 0.4238], ["Si", 0.5, 0.3333, 0.4238], ["Si", 0.6667, 0.6667, 0.4238], ["Si", 0.8333, 0.0, 0.4238], ["Si", 0.6667, 0.1667, 0.4238], ["Si", 0.8333, 0.5, 0.4238], ["Si", 0.0, 0.8333, 0.4238], ["Si", 0.0, 0.3333, 0.4238], ["C", 1.0, 0.5, 0.4105], ["C", 0.1667, 0.8333, 0.4105], ["C", 0.0, 0.0, 0.4105], ["C", 0.1667, 0.3333, 0.4105], ["C", 0.3333, 0.6667, 0.4105], ["C", 0.3333, 0.1667, 0.4105], ["C", 0.5, 0.5, 0.4105], ["C", 0.6667, 0.8333, 0.4105], ["C", 0.5, 1.0, 0.4105], ["C", 0.6667, 0.3333, 0.4105], ["C", 0.8333, 0.6667, 0.4105], ["C", 0.8333, 0.1667, 0.4105], ["Si", 1.0, 0.5, 0.3701], ["Si", 0.1667, 0.8333, 0.3701], ["Si", 0.0, 0.0, 0.3701], ["Si", 0.1667, 0.3333, 0.3701], ["Si", 0.3333, 0.6667, 0.3701], ["Si", 0.3333, 0.1667, 0.3701], ["Si", 0.5, 0.5, 0.3701], ["Si", 0.6667, 0.8333, 0.3701], ["Si", 0.5, 1.0, 0.3701], ["Si", 0.6667, 0.3333, 0.3701], ["Si", 0.8333, 0.6667, 0.3701], ["Si", 0.8333, 0.1667, 0.3701], ["C", 0.1667, 0.6667, 0.3566], ["C", 0.3333, 0.0, 0.3566], ["C", 0.1667, 0.1667, 0.3566], ["C", 0.3333, 0.5, 0.3566], ["C", 0.5, 0.8333, 0.3566], ["C", 0.5, 0.3333, 0.3566], ["C", 0.6667, 0.6667, 0.3566], ["C", 0.8333, 0.0, 0.3566], ["C", 0.6667, 0.1667, 0.3566], ["C", 0.8333, 0.5, 0.3566], ["C", 0.0, 0.8333, 0.3566], ["C", 0.0, 0.3333, 0.3566], ["H", 0.1667, 0.6667, 0.3338], ["H", 0.3333, 0.0, 0.3338], ["H", 0.1667, 0.1667, 0.3338], ["H", 0.3333, 0.5, 0.3338], ["H", 0.5, 0.8333, 0.3338], ["H", 0.5, 0.3333, 0.3338], ["H", 0.6667, 0.6667, 0.3338], ["H", 0.8333, 0.0, 0.3338], ["H", 0.6667, 0.1667, 0.3338], ["H", 0.8333, 0.5, 0.3338], ["H", 0.0, 0.8333, 0.3338], ["H", 0.0, 0.3333, 0.3338], ["Si", 0.004, 0.5019, 0.9994], ["Si", 0.1671, 0.8289, 0.9985], ["Si", 0.9964, 0.9992, 0.9984], ["Si", 0.1606, 0.3275, 0.9984], ["Si", 0.334, 0.6692, 0.9999], ["Si", 0.3363, 0.1655, 0.0006], ["Si", 0.4996, 0.4985, 0.0007], ["Si", 0.6656, 0.8337, 0.0022], ["Si", 0.499, 0.9982, 0.0008], ["Si", 0.6677, 0.3332, 0.0012], ["Si", 0.8317, 0.669, 0.9998], ["Si", 0.8314, 0.1656, 0.0017], ["C", 0.1672, 0.6659, 0.014], ["C", 0.3321, 0.9969, 0.0132], ["C", 0.1666, 0.1645, 0.0121], ["C", 0.3303, 0.4974, 0.0115], ["C", 0.4994, 0.8335, 0.0142], ["C", 0.5006, 0.3332, 0.0142], ["C", 0.6655, 0.6662, 0.014], ["C", 0.8336, 0.0001, 0.0143], ["C", 0.665, 0.1657, 0.0138], ["C", 0.8356, 0.5024, 0.0125], ["C", 0.0005, 0.8341, 0.0116], ["C", 0.9991, 0.3334, 0.0133], ["Si", 0.1667, 0.6665, 0.0538], ["Si", 0.3327, 0.9988, 0.0536], ["Si", 0.1663, 0.1661, 0.0531], ["Si", 0.3321, 0.499, 0.0531], ["Si", 0.4994, 0.8334, 0.0542], ["Si", 0.5, 0.3333, 0.0541], ["Si", 0.6665, 0.6664, 0.0541], ["Si", 0.8338, 0.0001, 0.0541], ["Si", 0.6661, 0.1663, 0.0541], ["Si", 0.8342, 0.5009, 0.0534], ["Si", 0.0002, 0.8336, 0.053], ["Si", 0.0003, 0.3337, 0.0536], ["C", 0.1667, 0.5, 0.0671], ["C", 0.3333, 0.8333, 0.0671], ["C", 0.1667, 1.0, 0.0671], ["C", 0.3333, 0.3333, 0.0671], ["C", 0.5, 0.6667, 0.0671], ["C", 0.5, 0.1667, 0.0671], ["C", 0.6667, 0.5, 0.0671], ["C", 0.8333, 0.8333, 0.0671], ["C", 0.6667, 1.0, 0.0671], ["C", 0.8333, 0.3333, 0.0671], ["C", 0.0, 0.6667, 0.0671], ["C", 0.0, 0.1667, 0.0671], ["Si", 0.1667, 0.5, 0.1075], ["Si", 0.3333, 0.8333, 0.1075], ["Si", 0.1667, 1.0, 0.1075], ["Si", 0.3333, 0.3333, 0.1075], ["Si", 0.5, 0.6667, 0.1075], ["Si", 0.5, 0.1667, 0.1075], ["Si", 0.6667, 0.5, 0.1075], ["Si", 0.8333, 0.8333, 0.1075], ["Si", 0.6667, 1.0, 0.1075], ["Si", 0.8333, 0.3333, 0.1075], ["Si", 0.0, 0.6667, 0.1075], ["Si", 0.0, 0.1667, 0.1075], ["C", 0.1667, 0.6667, 0.121], ["C", 0.3333, 0.0, 0.121], ["C", 0.1667, 0.1667, 0.121], ["C", 0.3333, 0.5, 0.121], ["C", 0.5, 0.8333, 0.121], ["C", 0.5, 0.3333, 0.121], ["C", 0.6667, 0.6667, 0.121], ["C", 0.8333, 0.0, 0.121], ["C", 0.6667, 0.1667, 0.121], ["C", 0.8333, 0.5, 0.121], ["C", 0.0, 0.8333, 0.121], ["C", 0.0, 0.3333, 0.121], ["Si", 0.1667, 0.6667, 0.1613], ["Si", 0.3333, 0.0, 0.1613], ["Si", 0.1667, 0.1667, 0.1613], ["Si", 0.3333, 0.5, 0.1613], ["Si", 0.5, 0.8333, 0.1613], ["Si", 0.5, 0.3333, 0.1613], ["Si", 0.6667, 0.6667, 0.1613], ["Si", 0.8333, 0.0, 0.1613], ["Si", 0.6667, 0.1667, 0.1613], ["Si", 0.8333, 0.5, 0.1613], ["Si", 0.0, 0.8333, 0.1613], ["Si", 0.0, 0.3333, 0.1613], ["C", 1.0, 0.5, 0.1746], ["C", 0.1667, 0.8333, 0.1746], ["C", 0.0, 0.0, 0.1746], ["C", 0.1667, 0.3333, 0.1746], ["C", 0.3333, 0.6667, 0.1746], ["C", 0.3333, 0.1667, 0.1746], ["C", 0.5, 0.5, 0.1746], ["C", 0.6667, 0.8333, 0.1746], ["C", 0.5, 1.0, 0.1746], ["C", 0.6667, 0.3333, 0.1746], ["C", 0.8333, 0.6667, 0.1746], ["C", 0.8333, 0.1667, 0.1746], ["Si", 1.0, 0.5, 0.215], ["Si", 0.1667, 0.8333, 0.215], ["Si", 0.0, 0.0, 0.215], ["Si", 0.1667, 0.3333, 0.215], ["Si", 0.3333, 0.6667, 0.215], ["Si", 0.3333, 0.1667, 0.215], ["Si", 0.5, 0.5, 0.215], ["Si", 0.6667, 0.8333, 0.215], ["Si", 0.5, 1.0, 0.215], ["Si", 0.6667, 0.3333, 0.215], ["Si", 0.8333, 0.6667, 0.215], ["Si", 0.8333, 0.1667, 0.215], ["C", 0.1667, 0.6667, 0.2285], ["C", 0.3333, 0.0, 0.2285], ["C", 0.1667, 0.1667, 0.2285], ["C", 0.3333, 0.5, 0.2285], ["C", 0.5, 0.8333, 0.2285], ["C", 0.5, 0.3333, 0.2285], ["C", 0.6667, 0.6667, 0.2285], ["C", 0.8333, 0.0, 0.2285], ["C", 0.6667, 0.1667, 0.2285], ["C", 0.8333, 0.5, 0.2285], ["C", 0.0, 0.8333, 0.2285], ["C", 0.0, 0.3333, 0.2285], ["H", 0.1667, 0.6667, 0.2514], ["H", 0.3333, 0.0, 0.2514], ["H", 0.1667, 0.1667, 0.2514], ["H", 0.3333, 0.5, 0.2514], ["H", 0.5, 0.8333, 0.2514], ["H", 0.5, 0.3333, 0.2514], ["H", 0.6667, 0.6667, 0.2514], ["H", 0.8333, 0.0, 0.2514], ["H", 0.6667, 0.1667, 0.2514], ["H", 0.8333, 0.5, 0.2514], ["H", 0.0, 0.8333, 0.2514], ["H", 0.0, 0.3333, 0.2514], ["O", 0.5315, 0.1866, 0.6664], ["Ti", 0.8014, 0.9698, 0.6448], ["O", 0.7923, 0.9781, 0.9236], ["O", 0.5427, 0.3239, 0.9203], ["O", 0.9312, 0.1085, 0.6742], ["O", 0.1188, 0.1973, 0.7207], ["O", 0.119, 0.7192, 0.9098], ["O", 0.3151, 0.1414, 0.698], ["O", 0.4866, 0.6674, 0.6684], ["O", 0.1938, 0.9307, 0.8632], ["O", 0.5141, 0.4957, 0.9655], ["O", 0.563, 0.1077, 0.8625], ["O", 0.7981, 0.8041, 0.6637], ["Ti", 0.1747, 0.6541, 0.943], ["O", 0.3173, 0.0285, 0.9167], ["Ti", 0.8193, 0.4981, 0.8438], ["O", 0.2408, 0.1097, 0.7668], ["O", 0.6762, 0.6625, 0.7142], ["Ti", 0.3521, 0.277, 0.7899], ["O", 0.4235, 0.945, 0.7608], ["O", 0.6312, 0.9085, 0.7164], ["Ti", 0.4199, 0.6698, 0.8973], ["O", 0.6966, 0.7314, 0.8204], ["O", 0.6945, 0.3355, 0.6196], ["Ti", 0.8447, 0.4705, 0.6462], ["Ti", 0.1773, 0.755, 0.8276], ["Ti", 0.1793, 0.6639, 0.6474], ["O", 0.3598, 0.1643, 0.966], ["O", 0.8422, 0.6575, 0.62], ["O", 0.5843, 0.7357, 0.9204], ["O", 0.0757, 0.9332, 0.6746], ["Ti", 0.5669, 0.9439, 0.8449], ["Ti", 0.5376, 0.6032, 0.8401], ["O", 0.1643, 0.8839, 0.7306], ["Ta", 0.9298, 0.3768, 0.7473], ["O", 0.7514, 0.0358, 0.8665], ["O", 0.1844, 0.5139, 0.6661], ["Ti", 0.0647, 0.2706, 0.6887], ["O", 0.8178, 0.1356, 0.6203], ["Ti", 0.3871, 0.2262, 0.6629], ["O", 0.1985, 0.3128, 0.7822], ["Ti", 0.2503, 0.5179, 0.792], ["O", 0.8281, 0.1605, 0.9664], ["Ti", 0.4657, 0.1395, 0.9389], ["O", 0.9483, 0.0006, 0.7911], ["O", 0.6516, 0.5101, 0.8546], ["O", 0.1515, 0.8132, 0.7939], ["Ti", 0.53, 0.4102, 0.8856], ["O", 0.2526, 0.5738, 0.9148], ["Ti", 0.0496, 0.1353, 0.7599], ["O", 0.3303, 0.8191, 0.6657], ["Ti", 0.1412, 0.8873, 0.901], ["O", 0.6744, 0.8417, 0.6187], ["O", 0.9743, 0.0004, 0.9632], ["Ti", 0.6528, 0.1512, 0.6456], ["O", 0.3774, 0.9042, 0.834], ["O", 0.4756, 0.4289, 0.667], ["O", 0.4035, 0.4797, 0.8164], ["O", 0.5143, 0.3757, 0.7704], ["Ta", 0.5966, 0.9194, 0.936], ["O", 0.3385, 0.6882, 0.9652], ["O", 0.3693, 0.739, 0.7176], ["O", 0.1884, 0.3568, 0.6186], ["Ti", 0.4789, 0.8193, 0.7473], ["Ti", 0.7017, 0.4006, 0.7715], ["O", 0.3894, 0.6609, 0.7731], ["Ti", 0.9896, 0.8124, 0.6442], ["O", 0.0916, 0.4845, 0.7704], ["O", 0.9738, 0.9684, 0.6211], ["O", 0.9884, 0.3715, 0.7112], ["O", 0.0088, 0.5139, 0.6197], ["O", 0.5173, 0.0291, 0.6191], ["Ti", 0.1353, 0.0152, 0.7086], ["O", 0.859, 0.5165, 0.7507], ["O", 0.1259, 0.2977, 0.9637], ["Ti", 0.9649, 0.1624, 0.9436], ["O", 0.404, 0.2411, 0.8718], ["Ti", 0.6536, 0.4838, 0.9463], ["O", 0.0131, 0.66, 0.6619], ["O", 0.1708, 0.8105, 0.964], ["O", 0.3146, 0.6478, 0.6199], ["O", 0.5058, 0.0002, 0.9648], ["O", 0.673, 0.8221, 0.763], ["Ta", 0.7692, 0.1876, 0.8879], ["O", 0.6604, 0.8359, 0.9675], ["O", 0.6467, 0.9844, 0.6637], ["O", 0.4837, 0.5192, 0.6185], ["Ti", 0.7608, 0.8925, 0.7975], ["O", 0.0254, 0.5136, 0.9642], ["Ti", 0.4801, 0.8208, 0.6832], ["O", 0.7217, 0.2543, 0.7608], ["O", 0.9262, 0.1979, 0.7593], ["O", 0.7445, 0.5202, 0.6722], ["O", 0.7717, 0.4309, 0.809], ["O", 0.9604, 0.866, 0.9116], ["Ti", 0.7559, 0.8444, 0.7268], ["O", 0.1483, 0.8257, 0.6206], ["O", 0.8152, 0.3641, 0.87], ["O", 0.3785, 0.1673, 0.8177], ["Ti", 0.798, 0.7955, 0.9317], ["O", 0.9492, 0.951, 0.7341], ["O", 0.2219, 0.2945, 0.6679], ["Ti", 0.3803, 0.0808, 0.8504], ["O", 0.3372, 0.1778, 0.6239], ["O", 0.4955, 0.7468, 0.8572], ["Ta", 0.3306, 0.4778, 0.6464], ["O", 0.209, 0.6057, 0.8223], ["O", 0.9904, 0.6572, 0.8446], ["Ti", 0.2502, 0.9381, 0.7637], ["O", 0.6689, 0.3357, 0.966], ["O", 0.8121, 0.6671, 0.9641], ["O", 0.4459, 0.8535, 0.9089], ["O", 0.6383, 0.1186, 0.9199], ["O", 0.8254, 0.3144, 0.6623], ["O", 0.7121, 0.5984, 0.9145], ["Ti", 0.652, 0.6153, 0.676], ["O", 0.6592, 0.9774, 0.8118], ["O", 0.4404, 0.5133, 0.88], ["O", 0.9394, 0.2435, 0.9099]]}, "definitions": "The barrier for holes is the channel's valence edge less the insulator's, and that for electrons is the insulator's conduction edge less the channel's. By our own rule, the glass's valence edge passes over one filled level for every 20 anions, which in oxides usually puts it 0.2 to 0.7 eV under the highest, and with nitrogen can put it further. Its conduction edge passes over up to as many empty levels that are spread over fewer than ten atoms.", "run_times": ["r²SCAN and HSE06 on the channel's crystal (8 atoms): 8 s on 16 vCPUs (Intel Xeon).", "melt, quench and vibrations of the glass with PET-MAD, 6 runs (107 atoms): 2,342 to 2,543 s each on 4 vCPUs (AMD EPYC).", "r²SCAN relaxation of the glass in the DFT code, 6 runs (107 atoms): 296 to 766 s each on 16 vCPUs (AMD EPYC).", "levels of the glass in the DFT code, once with HSE06 and twice with dielectric-dependent PBE0, 6 runs (107 atoms): 340 to 568 s each on 16 vCPUs (AMD EPYC, Intel Xeon).", "melt and quench of the insulator on the channel with PET-MAD, 10 runs (287 atoms): 739 to 6,506 s each on 16 vCPUs (AMD EPYC, Intel Xeon).", "r²SCAN relaxation of the stack in the DFT code, 10 runs (383 atoms): 251 to 611 s each on 16 vCPUs (Intel Xeon)."]}